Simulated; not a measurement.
{"formula": "La2Ir4GeSb3", "space_group": "P-4m2", "property": "Bader charges", "method": {"name": "r²SCAN, with Bader's analysis of the density", "program": "our DFT code", "known_error": "In our tests on over 100 crystals, our DFT code's and VASP's mean charges of an element differed by 0.01 e in the median, and by about 0.3 e at most, in perchlorates, where our DFT code's match a calculation with all the electrons."}, "notes": ["Sites are numbered by element in the order of the structure's list, and are given only where an element's atoms differ by 0.05 e or more.", "A Bader charge is not an oxidation state: in a salt it's usually smaller, and in an alloy it also counts how the atoms share the space.", "Our own script averages the atoms' charges, and gives any maximum of the density on a bond between two like atoms of a non-metal or metalloid to those atoms.", "Electrons between the atoms, as in an electride, count as an atom's unless the density has a maximum there.", "The values leave out spin–orbit coupling."], "values": {"mean_charges_e": {"La": 1.61, "Ir": -1.12, "Ge": 0.23, "Sb": 0.34}, "charges_of_unlike_sites_e": {"Ir1": -0.89, "Ir2": -0.89, "Ir3": -1.35, "Sb1": 0.43, "Sb2": 0.3}, "mean_basin_volumes_Å3": {"La": 21.4, "Ir": 23.1, "Ge": 15.8, "Sb": 19.7}}, "structure": {"cell": {"a": 4.446, "c": 10.63}, "sites": [["La", "2g", 0, 0.5, 0.2586], ["Ir", "1a", 0, 0, 0], ["Ir", "1b", 0.5, 0.5, 0], ["Ir", "2g", 0, 0.5, 0.6191], ["Ge", "1c", 0.5, 0.5, 0.5], ["Sb", "1d", 0, 0, 0.5], ["Sb", "2g", 0, 0.5, 0.8621]], "relaxed_in": "r²SCAN", "starting_structure": "a calculated one from the Alexandria database"}, "ground_state": {"method": "r²SCAN", "program": "our DFT code", "energy_above_hull_meV_per_atom": 27, "magnetic_order": "none"}, "run_times": {"this_property": ["Our DFT code, r²SCAN single point with Bader charges (10 atoms, 432 k-points): 51 s on 4 vCPUs (AMD EPYC)."]}}